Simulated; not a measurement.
{"formula": "KCaIrH6", "space_group": "F-43m", "property": "spin–orbit splittings at the band edges", "method": {"name": "r²SCAN with spin–orbit coupling", "program": "dft", "known_error": "In our tests on 11 semiconductors with no atom heavier than tellurium, r²SCAN's split-off energies were typically 5% under the measured ones (in Carrier and Wei, arXiv:cond-mat/0403409), while its gaps are usually too narrow, and its spin splittings have had only one test against measurement (Sakano et al., arXiv:1205.3005)."}, "notes": ["The bands, and so the gap, were made self-consistent with spin–orbit coupling, with no atom moved.", "The remaining notes are on the crystal's structure and ground state.", "The gap in r²SCAN is typically 20 to 30% too narrow, by our tests.", "With spin–orbit coupling a gap in r²SCAN is usually too narrow, so it needn't be nearer the real one than the gap without."], "values": {"r²SCAN_gap_without_the_coupling_eV": 3.61, "r²SCAN_gap_with_the_coupling_eV": 3.28, "valence_top_at": "W", "conduction_bottom_at": "X", "valence_spin_splitting_meV": 56, "conduction_spin_splitting_meV": 0, "conduction_spin_splitting_coefficient_α_eV_Å": 0.11}, "structure": {"cell": {"a": 7.52}, "sites": [["K", "4a", 0, 0, 0], ["Ca", "4b", 0.5, 0.5, 0.5], ["Ir", "4c", 0.25, 0.25, 0.25], ["H", "24g", 0.0276, 0.25, 0.25]], "relaxed_in": "r²SCAN", "starting_structure": "a calculated one, made by putting other elements into a structure from the Materials Project or the Crystallography Open Database and relaxing it with the learned potential PET-OMat"}, "ground_state": {"method": "r²SCAN", "program": "dft", "energy_above_hull_meV_per_atom": 54, "magnetic_order": "none"}, "notes_on_the_results": {"notes": ["Without the coupling, the valence edge at X has three levels within 354 meV. With it, the second pair of levels there lies 521 meV lower than the first, and the third 754 meV lower. The closest fit to one threefold level has a split-off energy of 583 meV, with the reverse of the coupling's sign in p orbitals. That doesn't count as a value, since levels so far apart may be unrelated, and fit by chance.", "Without the coupling, the conduction edge isn't a threefold level that lies clear of the other bands, so it gets no split-off energy.", "Spins at the valence edge: the band's two branches lie 56 meV apart. The edge is a valley away from the k-points at which time reversal makes them meet, so it has no linear coefficient.", "Spins at the conduction edge: the band's two branches lie within 1 meV of each other. Near X they part by 2αk, with a linear coefficient α of 0.11 eV Å across [1 0 0] and next to nothing along it. The spins turn the opposite way to k as k goes round the point, in Dresselhaus's pattern. Their component along any one axis makes up at most 50% of their squared length, with each direction of k weighted by its splitting squared. The points that are equivalent to it, or nearly, have other axes, and over them all the share is 33%. Rashba's pattern makes up 0% of the spins' squared length, with the same weights.", "The remaining notes are on the crystal's structure and ground state.", "The crystal lies 54 meV per atom above another structure of this formula, one from our own calculations in space group P4/nmm."]}, "run_times": {"this_property": ["r²SCAN+SOC single point with band energies (9 atoms, 5×5×5 k-mesh, with a search for the band edges over many further k-points): 7 s on 16 vCPUs (AMD EPYC)."]}}